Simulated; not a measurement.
{"formula": "MnNiRhAl", "space_group": "F-43m", "property": "relaxed structure and formation energy", "method": {"name": "r²SCAN", "program": "dft", "known_error": "On magnetic metals in our tests, it missed measured formation enthalpies by 0.08 eV per atom and volumes by 2% on average. Its competing phases and elements may have used any of our builds. Put on one zero, their energies agreed within 0.13 meV per atom in nine of ten, but about one magnetic run in fifty ended in another state."}, "notes": ["A learned potential took the relaxation's first steps, and DFT finished it. No distortion of lower symmetry was looked for, except any that an order of spins or orbitals brings, so the crystal may be unstable against one.", "The hull is built from a list of measured and predicted phases of these elements, in the same method. Most of those were relaxed by a learned potential and then loosely by DFT, which in a few left the potential's cell as it was.", "In our tests the cohesive energies of 22 transition metals missed by 0.4 eV per atom on average, and a compound carries its elements' errors in proportion.", "The states at the Fermi level are averaged over about 0.1 eV.", "Our list of phases has no other structure of this formula, so none was compared.", "r²SCAN can give a metal moments that are too large, or that the real one lacks, and can choose the wrong order."], "values": {"formation_energy_eV_per_atom": -0.678, "energy_above_hull_meV_per_atom": 51, "cohesive_energy_eV_per_atom": 4.91, "band_gap_eV": 0.0, "states_at_fermi_level_per_eV_per_atom": 0.25, "unenhanced_sommerfeld_coefficient_mJ_per_K2_per_mol_of_atoms": 0.59, "density_g_per_cm3": 7.83, "volume_Å3_per_atom": 12.91, "magnetic_order": "ferromagnetic", "kind_of_order_is_decided_in_this_method": true, "net_moment_μB_per_formula_unit": 4.96, "dimensions_of_bonding": 3, "is_polar": false, "nearest_neighbours_Å": {"Mn–Rh": 2.56, "Ni–Al": 2.56}, "neighbours": {"Mn": "4 Rh at 2.56 Å, 4 Ni at 2.56 Å and 6 Al at 2.96 Å", "Ni": "4 Al at 2.56 Å, 4 Mn at 2.56 Å and 6 Rh at 2.96 Å", "Rh": "4 Mn at 2.56 Å, 4 Al at 2.56 Å and 6 Ni at 2.96 Å", "Al": "4 Ni at 2.56 Å, 4 Rh at 2.56 Å and 6 Mn at 2.96 Å"}, "lowest_mixture_of_other_formulas": [{"formula": "RhAl", "space_group": "Pm-3m", "share_of_atoms": 0.5, "formation_energy_eV_per_atom": -1.167, "structure_is_from": "the Materials Project"}, {"formula": "MnNi", "space_group": "Pm-3m", "share_of_atoms": 0.5, "formation_energy_eV_per_atom": -0.292, "structure_is_from": "the Materials Project"}], "energy_above_that_mixture_meV_per_atom": 51}, "structure": {"cell": {"a": 5.912}, "sites": [["Mn", "4a", 0, 0, 0], ["Ni", "4c", 0.25, 0.25, 0.25], ["Rh", "4d", 0.75, 0.75, 0.75], ["Al", "4b", 0.5, 0.5, 0.5]], "relaxed_in": "r²SCAN", "before_relaxation": {"source": "a calculated one from the Open Quantum Materials Database", "space_group": "F-43m", "cell": {"a": 5.922}, "sites": [["Mn", "4a", 0, 0, 0], ["Ni", "4c", 0.25, 0.25, 0.25], ["Rh", "4d", 0.75, 0.75, 0.75], ["Al", "4b", 0.5, 0.5, 0.5]]}}, "notes_on_the_results": {"notes": ["The formation energy is relative to antiferromagnetic δ-Mn (lower in r²SCAN than its usual form), ferromagnetic fcc Ni, fcc Rh and fcc Al."]}, "run_times": {"relaxation_and_ground_state": ["The learned potential PET-OMat, first guess at the structure, which DFT may not use (4 atoms): 10 s on 4 vCPUs (Intel Xeon).", "r²SCAN single point, 9 runs (spin-polarised): from 6 s (4 atoms, 6×6×6 k-mesh) to 69 s (16 atoms, 216 k-points, light settings) on 4 vCPUs (Intel Xeon), summing to 3.2 min.", "r²SCAN single point (16 atoms, 256 k-points, spin-polarised, light settings): 8 s on 16 vCPUs (AMD EPYC).", "r²SCAN relaxation (4 atoms, 9×9×9 k-mesh, spin-polarised, 4 steps): 11 s on 4 vCPUs (Intel Xeon).", "r²SCAN relaxation, 4 runs (spin-polarised): from 8 s (4 atoms, 16×16×16 k-mesh, 4 steps) to 14 s (8 atoms, 392 k-points, 8 steps) on 16 vCPUs (AMD EPYC), summing to 42 s.", "r²SCAN single point with band energies (4 atoms, 16×16×16 k-mesh, bands at 145 k-points, spin-polarised): 25 s on 4 vCPUs (Intel Xeon).", "Together these used 29 vCPU-minutes."]}}